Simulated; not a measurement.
{"formula": "In2Ge2O7", "space_group": "Fd-3m", "property": "electric field gradients and quadrupole couplings", "method": {"name": "r²SCAN", "program": "dft", "known_error": "In our tests on 74 crystals, 83 quadrupole couplings of various elements lay typically 10% from the measured ones, and within 25% four times in five, though small ones can be far off."}, "notes": ["The gradients are for atoms at rest. Vzz is the tensor's principal value of largest size. A coupling is the size of eQVzz/h, for the isotope's tabulated quadrupole moment Q (Stone, IAEA, INDC(NDS)-0833, 2021). A site's number counts its element's sites in the structure's order.", "Spin–orbit coupling is left out, which can move the gradients at and beside In. In our tests it moved some heavy elements' by next to nothing, and Bi's in Bi₂Se₃ by over half.", "The remaining notes are on the crystal's structure and ground state.", "The gap of an oxide of Zn, Cd, In or tetravalent Sn in r²SCAN is often half the real one."], "values": {"sites": {"In": {"Vzz_1e21_V_per_m2": -11.8, "asymmetry": 0.0, "Vzz_axis": "along ⟨111⟩ (towards a neighbouring O)", "isotope": "115In", "quadrupole_coupling_size_MHz": 220, "highest_NQR_line_MHz": 36.6}, "Ge": {"Vzz_1e21_V_per_m2": 1.82, "asymmetry": 0.0, "isotope": "73Ge", "quadrupole_coupling_size_MHz": 8.62, "highest_NQR_line_MHz": 1.44}, "O1": {"Vzz_1e21_V_per_m2": 0.0}, "O2": {"Vzz_1e21_V_per_m2": -6.02, "asymmetry": 0.76, "isotope": "17O", "quadrupole_coupling_size_MHz": 3.72, "highest_NQR_line_MHz": 1.02}}}, "structure": {"origin_choice": 2, "cell": {"a": 9.738}, "sites": [["In", "16c", 0, 0, 0], ["Ge", "16d", 0.5, 0.5, 0.5], ["O", "8a", 0.125, 0.125, 0.125], ["O", "48f", 0.4214, 0.125, 0.125]], "relaxed_in": "r²SCAN", "starting_structure": "a calculated one from the Materials Project"}, "ground_state": {"method": "r²SCAN", "program": "dft", "energy_above_hull_meV_per_atom": 0, "magnetic_order": "none"}, "notes_on_the_results": {"notes": ["By Löwdin's projections, In's p orbital along the axis of Vzz holds 0.38 electrons, and the two across it 0.37 each on average. These counts move charge from anions to cations, so they compare only between sites with like neighbours, and to about 0.03 electron. So small an imbalance says little about the gradient."]}, "run_times": {"this_property": ["r²SCAN single point with electric field gradients (22 atoms, 6×6×6 k-mesh): 7 s on 4 vCPUs (AMD EPYC).", "r²SCAN single point (22 atoms, 6×6×6 k-mesh): 8 s on 4 vCPUs (AMD EPYC).", "Together these used 60 vCPU-seconds."]}}